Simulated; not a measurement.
{"title": "A matched pair for the selective deposition of Si: SiHCl₃, with no inhibitor, on Cl-terminated Si and on SiO₂", "precursor": "SiHCl₃ [trichlorosilane]", "series": ["Selective deposition: SiHCl₃ [trichlorosilane], with no inhibitor, on two surfaces. The first is each member in turn, and the second is amorphous SiO₂ with 4.1 OH per nm²", "Selective deposition: each precursor, with no inhibitor, on two surfaces. The first is Si(100)-(2×1), with one Cl on each dimer atom, and the second is amorphous SiO₂ with 4.1 OH per nm²"], "method": "Plane-wave PAW DFT, on periodic slabs. Learned potentials quenched any glass and proposed the poses and paths, and r²SCAN+rVV10 refined the lowest, so it gives the structures, bond lengths and charges. The other functionals' energies are single points on those structures, with hybrids only where the slab has a gap. A lower pose or path may exist, and only a few sorts of first reaction were searched.", "known_errors": "Such calculations failed our test of whether they predict a measured selectivity. A kinetic rule, which we fixed beforehand, turned their energies into a call of growth on one surface, on the other, or with no selectivity. It was right for 22 of 50 published cases (44%), where always saying “no selectivity” is right for 25. Of the 25 selective cases it got 6 and had 3 backwards, and it called 9 of the other 25 selective. Where all the functionals agreed it was right for 19 of 38. On 24 further cases it got 11, as does that same guess. This tests the slabs, the energies and that rule together, and says nothing of any one energy's accuracy. The simpler comparisons of rates that are given here weren't tested themselves, and neither they nor the methods' agreement should be read as a forecast of whether or where a film grows. Each surface is one small, ideal patch, which is taken to stay as it is. A rate is that of the most reactive site that was found, however scarce, so a face with few such sites can seem as reactive as one with many. Steps, grain boundaries, dirt, later reactions, the precursor's decomposition in the gas and the growth of nuclei are left out, so a ratio of first steps' rates isn't a film's selectivity. This method's transition states missed our check against measurements: r²SCAN+rVV10 put 18 of 19, mostly of small molecules on silicon and metals, lower against the gas than experiments do, and was off by 0.38 eV on average (76% of their mean size, or 3.7 decades in a rate at 250 °C), and rev-vdW-DF2 by 0.30 eV (59%). A second check judged r²SCAN+rVV10's mean errors by pass marks that we fixed beforehand. Its measurements are mostly of small molecules, and its desorptions mostly of weakly bound ones, near 200 K. The 55 free-energy barriers to desorption from metals were 22% off, mostly too high, which passes, but is no better than guessing one value for all (rev-vdW-DF2 was 30% off, mostly too low, and misses). Without Au and Ag r²SCAN+rVV10's error is 32%, which would miss. The 31 on bare oxides and graphite were 18% off, which passes (rev-vdW-DF2 was 29% off, and misses). The 20 prefactors of desorption were 1.5 decades off, mostly too high, which only just passes, but is no better than guessing one value for all. The 16 free-energy barriers to a first reaction on metals were 26% off, mostly too low, which misses (rev-vdW-DF2 was 26% off, mostly too low, and misses). The 14 free-energy barriers to a layer's decomposition on metals were 51% off, mostly too high, which misses, and is no better than guessing one value for all (rev-vdW-DF2 was 50% off, and misses). The worst was four times too high, in a perfect layer that left its fragments no free site, and 3 more layers gave no value. The 10 chances that a precursor reacts at a collision were 4.2 decades off, too high in 8, which misses, and is no better than guessing one value for all (rev-vdW-DF2 was 4.0 decades off, too high in 8, and misses). About half of those references are our estimates from the dose that saturates a face, whereas the calculation is for its best site. The 12 chances that H₂ or CH₄ reacts at a collision with a metal were 1.6 decades off, too high in 12, which passes (rev-vdW-DF2 was 1.0 decades off, too high in 10, and passes). The 43 full layers' densities were 27% off, which misses. On metals the outcome was right for 42 of 43 molecules that react on heating, and 18 of 27 that leave whole, which misses. Another 5 of its slowest cases hadn't ended. No rate was checked for a precursor of Mo, Ru or Hf, on a native oxide, or for any precursor on a layer. The SiO₂ slab isn't in its lowest form. The values here count from the slab as it was prepared, unless they say otherwise.", "definitions": "Energies are electronic ones, in eV, with no zero-point term. A binding energy, a top and a reaction energy count from the surface and the molecule apart, and are negative where they lie lower. A reaction's top is its highest saddle, or what stands in for one, and its products may lie higher still. Its barrier is that top above the whole molecule's bound state, as it's given. No barrier was searched between that state and the gas or a path's start, so the desorption barrier is taken as the binding's size. A reaction's values are those of the site where its path was followed, and its product may lie lower at another. A table of the fastest reaction's rates takes each method's own fastest at each temperature. A star marks what is bound to the surface, and ·H a molecule or ligand that has taken up a hydrogen.", "rates": {"about": "Rates are by transition-state theory, from each named method's energies on r²SCAN+rVV10's structures, with a value for each temperature. The spread is the range of the methods' logarithms. rev-vdW-DF2 and optB88-vdW are close kin, so their agreement shows little. Gases are ideal, with their translation, rigid rotation, symmetry number and spin. Calculated vibrations are r²SCAN+rVV10's harmonic ones, of the whole molecule and of the surface's light atoms that it engages. A small imaginary one counts as real, and any under 50 cm⁻¹ is raised to that. Estimated vibrations come from a rule of ours, which turns a gas's rigid motions into soft vibrations and is fitted to calculated ones, so their prefactors are only typical ones. On 919 calculated states, most of them outside that fit, it misses the free energy's thermal part by 12% on average (about 13-fold in a rate at 280 °C), and by far more with bulky ligands, so it's shifted to match a like calculated state where there is one. Every site is taken to cover 0.2 nm², to match the calculated one, to ignore its neighbours and to trap each molecule that strikes it while it's empty. Desorption follows from that by detailed balance. “At once” marks a constant over kT/h, about 10¹³ s⁻¹, where this theory fails and no spread is given. A reaction's rate is how fast an unreacted site is converted for good, if that were its only reaction. A product can fall back until its by-product leaves, or until a further step uses it up, which is assumed to take a second. Only the time that a site spends unreacted is counted, so a rate can exceed that step's. The rate includes the wait for a molecule, so it can't exceed the collisions, and methods that all reach that limit may still differ on the barrier. Tunnelling, other conformers and a weakly bound molecule's free gliding are left out, so the spread isn't the whole error. These are single steps on an ideal face, and not rates of growth.", "celsius": [400, 500, 600], "pressures_Pa": {"precursor": 10}}, "surfaces": {"Cl-terminated Si": {"is": "Si(100)-(2×1), with one Cl on each dimer atom", "slab's_band_edges_from_the_vacuum_eV": {"r²SCAN+rVV10": {"highest_filled": -6.22, "lowest_empty": -4.71}, "HSE06-D3(BJ)": {"highest_filled": -6.55, "lowest_empty": -4.6}}}, "SiO₂": {"is": "amorphous SiO₂ with 4.1 OH per nm²", "note": "This is one patch of 1.5 nm² of one glass, whose sites differ from each other and from other patches'. It has strained small rings, and hollows about 5 Å deep.", "slab's_band_edges_from_the_vacuum_eV": {"r²SCAN+rVV10": {"highest_filled": -8.15, "lowest_empty": -1.93}, "HSE06-D3(BJ)": {"highest_filled": -9.09, "lowest_empty": -1.75}}}}, "precursor_on_the_clean_surfaces": {"Cl-terminated Si": {"cell": "1.18 nm², 80 atoms before the gas, 2×2 k-points and 510 eV", "whole_molecule": {"held_by": "no bond or hydrogen bond, going by distances", "shortest_distances_Å": {"its Cl to the face's Cl": 3.56}, "binding_energy_eV": {"r²SCAN+rVV10": -0.27, "rev-vdW-DF2": -0.25, "optB88-vdW": -0.38, "HSE06-D3(BJ)": -0.33, "ωB97M-V": -0.3, "spread": "0.13 eV (48%)"}, "vibrations": "calculated", "desorption": {"log10_rate_constant_per_second": {"r²SCAN+rVV10": ["at once", "at once", "at once"], "rev-vdW-DF2": ["at once", "at once", "at once"], "optB88-vdW": ["at once", "at once", "at once"], "HSE06-D3(BJ)": ["at once", "at once", "at once"], "ωB97M-V": ["at once", "at once", "at once"]}}}, "fastest_reaction_by_r²SCAN+rVV10_at_500_C": {"equation": "Cl* + SiHCl₃ → H* + SiCl₄", "sort": "a swap of its H for the face's Cl", "lengths_at_its_top_Å": {"Cl–Si, parting": 2.44, "Si–H, parting": 1.71, "Si–Cl, forming": 2.3, "H–Si, forming": 1.66}, "barrier_eV": {"r²SCAN+rVV10": 1.94, "rev-vdW-DF2": 1.86, "optB88-vdW": 1.9, "HSE06-D3(BJ)": 1.9, "ωB97M-V": 2.07, "spread": "0.21 eV (11%)"}, "top_eV": {"r²SCAN+rVV10": 1.68, "rev-vdW-DF2": 1.61, "optB88-vdW": 1.53, "HSE06-D3(BJ)": 1.57, "ωB97M-V": 1.77, "spread": "0.24 eV (14%)"}, "reaction_energy_with_the_by_product_in_the_gas_eV": {"r²SCAN+rVV10": -0.01, "rev-vdW-DF2": 0.03, "optB88-vdW": 0.07, "HSE06-D3(BJ)": 0.06, "ωB97M-V": 0.01, "spread": "0.08 eV"}, "desorption_barrier_of_the_by_product_eV": {"r²SCAN+rVV10": 0.31, "rev-vdW-DF2": 0.3, "optB88-vdW": 0.44, "HSE06-D3(BJ)": 0.42, "ωB97M-V": 0.37, "spread": "0.14 eV (45%)"}, "vibrations": "calculated", "log10_prefactor_per_second_at_500_C": 11.5}, "log10_rate_of_the_fastest_reaction_per_site_per_second": {"r²SCAN+rVV10": [-13.2, -11.5, -10.2], "rev-vdW-DF2": [-12.7, -11.1, -9.8], "optB88-vdW": [-12.1, -10.5, -9.3], "HSE06-D3(BJ)": [-12.5, -10.8, -9.6], "ωB97M-V": [-13.9, -12.1, -10.7], "spread": [1.8, 1.6, 1.4]}, "other_reactions": [{"equation": "SiHCl₃ → SiHCl₂* + Cl*, opening one of the face's Si–Si bonds", "doubts": ["Some of these results are doubtful; see the notes after them."], "r²SCAN+rVV10": {"top_eV": 3.04, "reaction_energy_eV": 1.79}, "notes_on_the_results": {"doubts": ["At 500 °C its product mostly falls back.", "Its saddle is DFT's version of a proposed path's top, and wasn't joined to the reactants and the product, so a higher one may lie on the way."]}}]}, "SiO₂": {"cell": "1.45 nm², 101 atoms before the gas, 1×1 k-points and 540 eV", "whole_molecule": {"held_by": "1 hydrogen bond between its Cl and the face's H", "shortest_distances_Å": {"its Cl to the face's H": 2.56}, "bader_charge_of_the_bound_molecule_e": 0.02, "binding_energy_eV": {"r²SCAN+rVV10": -0.62, "rev-vdW-DF2": -0.58, "optB88-vdW": -0.82, "HSE06-D3(BJ)": -0.78, "ωB97M-V": -0.68, "spread": "0.24 eV (39%)"}, "vibrations": "calculated", "desorption": {"log10_prefactor_per_second_at_500_C": 15.6, "log10_rate_constant_per_second": {"r²SCAN+rVV10": [12.1, 12.6, 12.9], "rev-vdW-DF2": [12.5, 12.9, 13.2], "optB88-vdW": [10.7, 11.3, 11.8], "HSE06-D3(BJ)": [11.0, 11.6, 12.0], "ωB97M-V": [11.7, 12.2, 12.6], "spread": [1.8, 1.6, 1.4]}}}, "fastest_reaction_by_r²SCAN+rVV10_at_500_C": {"equation": "O–H* + SiHCl₃ → O–SiHCl₂* + HCl", "doubts": ["Some of these results are doubtful; see the notes after them."], "sort": "exchange of its Cl with the face's O–H", "lengths_at_its_top_Å": {"O–Si, forming": 1.9}, "barrier_eV": {"r²SCAN+rVV10": 0.83, "rev-vdW-DF2": 0.89, "optB88-vdW": 0.99, "HSE06-D3(BJ)": 0.97, "ωB97M-V": 0.92, "spread": "0.16 eV (19%)"}, "top_eV": {"r²SCAN+rVV10": 0.21, "rev-vdW-DF2": 0.31, "optB88-vdW": 0.17, "HSE06-D3(BJ)": 0.19, "ωB97M-V": 0.24, "spread": "0.14 eV (67%)"}, "reaction_energy_with_the_by_product_in_the_gas_eV": {"r²SCAN+rVV10": -0.29, "rev-vdW-DF2": -0.24, "optB88-vdW": -0.37, "HSE06-D3(BJ)": -0.36, "ωB97M-V": -0.34, "spread": "0.13 eV (45%)"}, "desorption_barrier_of_the_by_product_eV": {"r²SCAN+rVV10": 0.44, "rev-vdW-DF2": 0.36, "optB88-vdW": 0.41, "HSE06-D3(BJ)": 0.39, "ωB97M-V": 0.37, "spread": "0.08 eV (18%)"}, "vibrations": "calculated", "log10_prefactor_per_second_at_500_C": 10.3, "notes_on_the_results": {"doubts": ["Its top is that of an earlier step, on the one way that DFT traced back from its path's start, and another way might be lower."]}}, "log10_rate_of_the_fastest_reaction_per_site_per_second": {"r²SCAN+rVV10": [-3.0, -2.7, -2.6], "rev-vdW-DF2": [-3.7, -3.4, -3.2], "optB88-vdW": [-2.7, -2.5, -2.4], "HSE06-D3(BJ)": [-2.8, -2.6, -2.5], "ωB97M-V": [-3.2, -2.9, -2.8], "spread": [1.0, 0.9, 0.8]}, "other_reactions": [{"equation": "O–H* + SiHCl₃ → O–SiCl₃* + H₂", "r²SCAN+rVV10": {"top_eV": 0.58, "reaction_energy_with_the_by_product_in_the_gas_eV": -1.16}}]}}, "comparison": {"about": "These are calculated steps on ideal slabs, and no forecast of whether or where a film grows, even where the methods agree. A rule that we built on such steps called 22 of 50 published cases of selective deposition rightly (44%), where always saying “no selectivity” gets 25. What follows comes from the same states as the rates above. The precursor's uptake is how often an empty site gains it for at least a second. Where the bound molecule stays that long, every collision is assumed to count, less any that a calculated saddle before that state turns back. Otherwise it's the collisions times the chance of its likeliest reaction that leaves its central atom there. It has a range where a product can fall back or carry that atom off, or where the whole molecule, if it ignored its neighbours, would fill most sites but leaves within a second, as the further step that uses that state up takes a second or no time. Where r²SCAN+rVV10 has a by-product leave within that second, its calculated exit is the further step, and gives no range.", "log10_of_the_precursor's_uptake_on_Cl-terminated Si_over_that_on_SiO₂": {"r²SCAN+rVV10": ["-24.3 to -10.3", "-22.7 to -8.8", "-21.5 to -7.6"], "rev-vdW-DF2": ["-22.7 to -9.0", "-21.3 to -7.7", "-20.2 to -6.6"], "optB88-vdW": ["-22.9 to -9.4", "-21.5 to -8.1", "-20.4 to -7.0"], "HSE06-D3(BJ)": ["-23.1 to -9.6", "-21.7 to -8.2", "-20.5 to -7.1"], "spread": [1.6, 1.4, 1.3]}, "at_500_C": "By r²SCAN+rVV10, on Cl-terminated Si the precursor is taken up by reacting (SiHCl₃ → SiHCl₂* + Cl*, opening one of the face's Si–Si bonds), at under 10^-10 s⁻¹. On Cl-terminated Si part of that reaction's way has no calculated top, so the rate may be too high. On SiO₂ the precursor is taken up by reacting (O–H* + SiHCl₃ → O–SiHCl₂* + HCl), at about 10^-3 s⁻¹. On SiO₂ that reaction may have an easier way than the one that is given, so the rate may be too low. Its calculated uptake is at least tenfold faster on SiO₂ by all 4 methods."}, "run_times": {"about": "Measured hours of all the calculations that this pair draws on, most of which other records share. A card is a GPU.", "programs": ["dft", "dft", "PET-MAD-S 1.6.0", "simple-dftd3 1.7"], "r²SCAN+rVV10": {"core_hours": 160.81}, "rev-vdW-DF2": {"core_hours": 7.05}, "optB88-vdW": {"core_hours": 7.8}, "HSE06-D3(BJ)": {"core_hours": 24.38, "card_hours": 0.01}, "ωB97M-V": {"core_hours": 83.52, "card_hours": 0.02}, "searches, and other runs": {"core_hours": 96.53, "card_hours": 0.1}}}